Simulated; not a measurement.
{"formula": "Cu2Zn8Ga", "space_group": "C2/m", "property": "electric field gradients and quadrupole couplings", "method": {"name": "r²SCAN", "program": "dft", "known_error": "In our tests on 74 crystals, 83 quadrupole couplings of various elements lay typically 10% from the measured ones, and within 25% four times in five, though small ones can be far off."}, "notes": ["The gradients are for atoms at rest. Vzz is the tensor's principal value of largest size. A coupling is the size of eQVzz/h, for the isotope's tabulated quadrupole moment Q (Stone, IAEA, INDC(NDS)-0833, 2021). A site's number counts its element's sites in the structure's order."], "caution": "Some of these results are doubtful; see the notes after them.", "structure": {"cell": {"a": 6.332, "b": 11.645, "c": 4.694, "beta": 110.97}, "sites": [["Cu", "4g", 0, 0.2988, 0], ["Zn", "4h", 0, 0.2276, 0.5], ["Zn", "4i", 0.4193, 0, 0.7218], ["Zn", "8j", 0.2108, 0.1152, 0.1744], ["Ga", "2c", 0, 0, 0.5]], "relaxed_in": "r²SCAN", "starting_structure": "a calculated one from the Alexandria database"}, "values": {"sites": {"Cu": {"Vzz_1e21_V_per_m2": 2.51, "asymmetry": 0.07, "Vzz_axis": "at 59° to its shortest bond (to Zn)", "isotope": "63Cu", "quadrupole_coupling_size_MHz": 13.4, "highest_NQR_line_MHz": 6.68}, "Zn1": {"Vzz_1e21_V_per_m2": -4.71, "asymmetry": 0.72, "isotope": "67Zn", "quadrupole_coupling_size_MHz": 13.9, "highest_NQR_line_MHz": 3.85}, "Zn2": {"Vzz_1e21_V_per_m2": -1.41, "asymmetry": 0.21, "isotope": "67Zn", "quadrupole_coupling_size_MHz": 4.17, "highest_NQR_line_MHz": 1.24}, "Zn3": {"Vzz_1e21_V_per_m2": 4.75, "asymmetry": 0.4, "isotope": "67Zn", "quadrupole_coupling_size_MHz": 14.0, "highest_NQR_line_MHz": 4.08}, "Ga": {"Vzz_1e21_V_per_m2": 8.54, "asymmetry": 0.51, "isotope": "69Ga", "quadrupole_coupling_size_MHz": 35.3, "highest_NQR_line_MHz": 18.4}}}, "ground_state": {"method": "r²SCAN", "program": "dft", "energy_above_hull_meV_per_atom": 121, "magnetic_order": "none"}, "notes_on_the_results": {"notes": ["By Löwdin's projections, Cu's d orbitals hold 9.83 electrons, and dxy + dx²−y² − (dxz + dyz)/2 − dz² is −0.04, with z along the axis of Vzz. These counts move charge from anions to cations, so they compare only between sites with like neighbours, and to about 0.03 electron. A positive imbalance makes Vzz more positive, but uneven p orbitals, which aren't counted, often outweigh it.", "At Zn1, Zn2, Zn3 and Ga, a coarser mesh of k-points may change the gradient by up to a quarter, or by 0.04 × 10²¹ V/m² where it is small."]}, "run_times": {"this_property": ["r²SCAN single point with electric field gradients, 2 runs (11 atoms): 17 s (1,280 k-points) and 28 s (576 k-points) on 16 vCPUs.", "r²SCAN single point (11 atoms, 576 k-points): 43 s on 16 vCPUs (Intel Xeon).", "Together these used 23 vCPU-minutes."]}}